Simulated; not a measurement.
{"formula": "Ag2SiS3", "space_group": "C2/c", "property": "effective masses", "method": {"name": "r²SCAN without spin–orbit coupling or phonons, as the bare bands' conductivity masses, averaged over each edge's carriers at 300 K", "program": "The DFT code and BoltzTraP2 26.3.1", "known_error": "In our tests against HSE06 with spin–orbit coupling, r²SCAN's mean masses were 8% off for the electrons of 12 semiconductors and 13% off for the holes of nine, which were mostly too light."}, "notes": ["A carrier's mass is the harmonic mean over directions.", "The distance to the next band is the least at one k-point, among the states within 0.1 eV of the edge.", "Coordinates of k are in the reciprocal axes of the conventional cell.", "The remaining notes are on the crystal's structure and ground state.", "r²SCAN puts Cu's and Ag's filled d levels too high, so such a compound's gap is typically 0.6 to 1.1 eV too narrow, and can close."], "caution": "The crystal's structure or ground state is in some doubt; see the notes after the results.", "structure": {"cell": {"a": 11.406, "b": 7.126, "c": 6.339, "beta": 95.14}, "sites": [["Ag", "8f", 0.1649, 0.0137, 0.0044], ["Si", "4e", 0, 0.4207, 0.25], ["S", "4e", 0, 0.118, 0.25], ["S", "8f", 0.1236, 0.431, 0.9654]], "relaxed_in": "r²SCAN", "starting_structure": "a calculated one from the Alexandria database"}, "values": {"electron_mass_mₑ": 0.23, "electron_masses_by_direction_mₑ": {"at 16° from a": 0.16, "at 16° from the normal to the ab plane": 0.27, "along b": 0.34}, "electron_density_of_states_mass_mₑ": 0.24, "effective_density_of_conduction_states_at_300_K_per_cm3": 2.9e+18, "conduction_bottom_at": "Γ", "distance_to_the_next_conduction_band_eV": 0.76, "hole_mass_mₑ": 1.3, "hole_masses_by_direction_mₑ": {"at 5° from the normal to the ab plane": 0.81, "along b": 1.4, "at 5° from a": 3.6}, "hole_density_of_states_mass_mₑ": 2.2, "effective_density_of_valence_states_at_300_K_per_cm3": 8e+19, "valence_top_at": "zone-boundary point k = (1, 0, 0)", "distance_to_the_next_valence_band_eV": 0.6}, "ground_state": {"method": "r²SCAN", "program": "dft", "energy_above_hull_meV_per_atom": 108, "magnetic_order": "none"}, "notes_on_the_results": {"notes": ["The remaining notes are on the crystal's structure and ground state.", "Another structure of this formula, one from the Materials Project in space group P2_1/c, lies 105 meV per atom below the crystal."]}, "run_times": {"this_property": ["r²SCAN single point with band energies, 5 runs (12 atoms, 48 k-points): from 7 s (bands at 67 k-points) to 12 s (bands at 262 k-points) on 16 vCPUs (AMD EPYC), summing to 48 s.", "r²SCAN single point with band energies (12 atoms, 48 k-points, bands at 1 k-point): 9 s on 4 vCPUs (AMD EPYC).", "BoltzTraP2, band interpolation and Boltzmann transport (12 atoms, 2 bands, 552 irreducible k-points): 8 s on 4 vCPUs (Intel Xeon).", "Together these used 14 vCPU-minutes."]}}